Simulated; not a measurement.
{"formula": "La2MgIn2", "space_group": "C2/m", "property": "orbital make-up of the electronic states", "method": {"name": "r²SCAN, with Löwdin's projections of the states", "program": "our DFT code", "known_error": "In our tests on 61 crystals, our DFT code and VASP agreed within 0.05 eV on a centre and 1 point on a share nine times in ten, but another choice of orbitals often changes a share by 10 to 60% of itself, and typically moves a centre by 0.1 eV, or by 0.3 for an early metal's d and 0.7 for a metal's p."}, "notes": ["Our DFT code projects the states on free atoms' orbitals, made orthogonal by Löwdin's method, and our own script averages over energy, so counts and shares are approximate.", "A shell's centre is the mean energy of the middle 80% of its filled states, over all its element's atoms, and its marks are the means around their 10% and 90% points. Its count includes its share of the bonds, so a formally empty shell has one too.", "Energies are from the Fermi level, and states are counted down to −12 eV, or −17 for La 5d, In 5s and In 5p. A shell may have gaps between its marks, so its centre is a mean and needn't be a level. Weight in a distant band can pull a mark far out, and the centre too.", "Densities of states are of both spins, and are converged to about 5%, except beside narrow peaks and in dips. Those at the Fermi level are averaged over about 0.1 eV, so beside a steep edge they take in its tail.", "The rest of the states lies in shells that aren't named, such as most elements' outer s, or in no orbital, as between the atoms. Most metals' empty p shells aren't projected on, so their neighbours' counts and shares take in part of that weight.", "The d shell of La is wide enough to take in part of the neighbours' states, so its weight in the filled states and at the Fermi level can be too high.", "The f shell of La is empty in the free atom, so its count is mixed in from other states, and its weight in the filled states and at the Fermi level depends much on the projection.", "These states are calculated without spin–orbit coupling, which would split In 5p."], "caution": "The crystal's structure or ground state is in some doubt; see the notes after the results.", "structure": {"cell": {"a": 11.914, "b": 4.954, "c": 11.614, "beta": 117.65}, "sites": [["La", "4i", 0.013, 0, 0.3301], ["La", "4i", 0.178, 0, 0.0888], ["Mg", "4i", 0.2751, 0, 0.6439], ["In", "4i", 0.3625, 0, 0.4283], ["In", "4i", 0.483, 0, 0.1207]], "relaxed_in": "r²SCAN", "starting_structure": "a calculated one from the Alexandria database"}, "values": {"filled_shells": {"La 5d": {"electrons_per_atom": 2.1, "centre_eV": -1.27, "lower_mark_eV": -4.7, "upper_mark_eV": -0.2}, "La 4f": {"electrons_per_atom": 0.1, "centre_eV": -0.77, "lower_mark_eV": -2.9, "upper_mark_eV": -0.1}, "In 5s": {"electrons_per_atom": 1.2, "centre_eV": -5.33, "lower_mark_eV": -6.6, "upper_mark_eV": -2.9}, "In 5p": {"electrons_per_atom": 2.5, "centre_eV": -1.32, "lower_mark_eV": -3.8, "upper_mark_eV": -0.3}}, "states_at_the_fermi_level_per_eV_per_atom": 0.55, "mean_states_per_eV_per_atom_in_ranges_from_the_fermi_level": {"−1.5 to 0 eV": 0.93, "−0.3 to 0 eV": 1.02, "0 to 0.3 eV": 0.37, "0 to 1.5 eV": 0.66}, "shares_at_the_fermi_level_percent": {"La 5d": 54, "In 5p": 33, "La 4f": 5, "In 5s": 1, "the rest": 7}, "states_at_the_fermi_level_per_eV_per_atom_of_its_element": {"La 5d": 0.74, "La 4f": 0.065, "In 5s": 0.016, "In 5p": 0.46}}, "ground_state": {"method": "r²SCAN", "program": "our DFT code", "energy_above_hull_meV_per_atom": 35, "magnetic_order": "ferromagnetic", "kind_of_order_is_decided_in_this_method": false}, "notes_on_the_results": {"notes": ["Within 1.5 eV of the Fermi level the density of states, per eV and atom and averaged over about 0.1 eV, is highest (1.24) at −0.40 eV. It stays above half of that from −1.38 to −0.03 eV. Within 1.5 eV of the Fermi level it is lowest (0.35) at +0.20 eV.", "The remaining notes are on the crystal's structure and ground state.", "The crystal's relaxation moved far from the starting structure.", "The magnetic order is undecided, since a rougher run with opposed spins, which are slight within the atomic spheres, ended near or below parallel spins and wasn't followed up. DFT often gives a metal weak moments that the real one lacks, so this one's may not be real."]}, "run_times": {"this_property": ["Our DFT code, r²SCAN single point with density of states (10 atoms, 8×8×8 k-mesh, 15×15×15 k-mesh for the density of states, spin-polarised): 5.0 min on 16 vCPUs (AMD EPYC)."]}}